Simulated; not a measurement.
{"formula": "HfCoCuIn", "space_group": "F-43m", "property": "magnetic moments under pressure", "method": {"name": "r²SCAN, from cells of slightly less and more volume with the shape and atoms relaxed, at 0 K", "program": "dft", "known_error": "In our tests of r²SCAN on three strongly magnetic metals, the net moment's fall with pressure was within 12% of the measured one in two of them, but three times too small in YFe₂, and in 29 crystals whose d ln m/d ln V was 1 or more, another meta-GGA found no magnetic order in half, and typically differed by a factor of two in the rest."}, "notes": ["The values leave out spin–orbit coupling.", "The remaining notes are on the crystal's structure and ground state.", "r²SCAN puts the magnetic metals Cr, Fe and Co too low in energy beside many of their compounds, so one that has been made can seem unstable, most of all where that element is among its competing phases.", "r²SCAN can give a metal moments that are too large, or that the real one lacks, and can choose the wrong order."], "caution": "The crystal's structure or ground state is in some doubt; see the notes after the results.", "values": {"log_moment_slope_with_log_volume": 1.09, "hydrostatic_bulk_modulus_GPa": 137}, "structure": {"cell": {"a": 6.318}, "sites": [["Hf", "4a", 0, 0, 0], ["Co", "4c", 0.25, 0.25, 0.25], ["Cu", "4d", 0.75, 0.75, 0.75], ["In", "4b", 0.5, 0.5, 0.5]], "relaxed_in": "r²SCAN", "starting_structure": "a calculated one from the Open Quantum Materials Database"}, "ground_state": {"method": "r²SCAN", "program": "dft", "energy_above_hull_meV_per_atom": 39, "magnetic_order": "antiferromagnetic"}, "notes_on_the_results": {"notes": ["With 2% less and more volume (steps of 0.02 in ln V), and the shape and atoms relaxed, in the same magnetic order, the pressure changes by +2.87 and −2.62 GPa, which is a bulk modulus of 137 GPa.", "The integral of the spin density's size, which is 0.48 μB per atom, changes by −2.23% when squeezed and by +2.15% when stretched, so d ln m/d ln V is 1.09.", "The remaining notes are on the crystal's structure and ground state.", "In its magnetic order, a distortion strains the crystal by up to 0.3% and shifts atoms by up to 0.01 Å, which is averaged out in the structure that is given."]}, "run_times": {"this_property": ["r²SCAN relaxation in a fixed cell, 5 runs (8 atoms, 864 k-points, spin-polarised): from 22 s (2 steps) to 65 s (3 steps) on 16 vCPUs, summing to 2.9 min."]}}